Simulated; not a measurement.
{"formula": "CeMoBO6", "space_group": "P2_1/c", "property": "orbital make-up of the electronic states", "method": {"name": "r²SCAN+U (U = 1 eV on Ce and 2.7 eV on Mo), with Löwdin's projections of the states", "program": "dft", "known_error": "We haven't tested it with a U on an f shell, and without a U another choice of orbitals often changes a share by 10 to 60% of itself, and typically moves a centre by 0.1 eV, or by 0.3 for an early metal's d and 0.7 for a metal's p."}, "notes": ["The DFT code projects the states on free atoms' orbitals, made orthogonal by Löwdin's method, and our own script averages over energy, so counts and shares are approximate.", "A shell's centre is the mean energy of the middle 80% of its filled states, over all its element's atoms, and its marks are the means around their 10% and 90% points. Its count includes its share of the bonds, so a formally empty shell has one too.", "Energies are from the valence-band top, and states are counted down to −12 eV. A shell may have gaps between its marks, so its centre is a mean and needn't be a level. Weight in a distant band can pull a mark far out, and the centre too.", "The U lowers the filled states of the shell that it acts on and raises the empty ones, so these figures depend on its size.", "The shares of the highest filled and the lowest empty state are means over any states that are degenerate with them. Those within 0.3 eV can differ, since a flatter band nearby can outweigh that state.", "The rest of the states lies in shells that aren't named, such as most elements' outer s, or in no orbital, as between the atoms. Most metals' empty p shells aren't projected on, so their neighbours' counts and shares take in part of that weight.", "The d shell of Ce is wide enough to take in part of the neighbours' states, so its weight in the filled states can be too high.", "These states are calculated without spin–orbit coupling, which would split Ce 4f.", "The remaining notes are on the crystal's structure and ground state.", "In our tests on UO₂, CeO₂ and CeF₃, the gap in r²SCAN+U was about 1 to 3 eV too narrow (against the measured gaps in Chen and Kaltsoyannis, J. Phys. Chem. C 126, 11426, 2022; Lukens et al., Chemical Science, 2023; and Itoh et al., Journal of Luminescence, 2009).", "r²SCAN+U can choose the wrong magnetic order, or give one to a crystal that really has none."], "caution": "Some of these results are doubtful; see the notes after them.", "structure": {"cell": {"a": 10.28, "b": 4.15, "c": 11.983, "beta": 116.47}, "sites": [["Ce", "4e", 0.1969, 0.2123, 0.032], ["Mo", "4e", 0.3544, 0.6944, 0.8185], ["B", "4e", 0.0027, 0.6649, 0.8085], ["O", "4e", 0.0028, 0.7299, 0.4135], ["O", "4e", 0.0308, 0.1603, 0.2999], ["O", "4e", 0.2579, 0.7174, 0.1515], ["O", "4e", 0.2638, 0.7214, 0.4119], ["O", "4e", 0.3374, 0.226, 0.3008], ["O", "4e", 0.4584, 0.2299, 0.1066]], "relaxed_in": "r²SCAN+U (U = 1 eV on Ce and 2.7 eV on Mo)", "starting_structure": "a measured one from the Crystallography Open Database"}, "values": {"filled_shells": {"Ce 5d": {"electrons_per_atom": 1.0, "centre_eV": -5.25, "lower_mark_eV": -7.2, "upper_mark_eV": -3.5}, "Ce 4f": {"electrons_per_atom": 1.2, "centre_eV": -0.26, "lower_mark_eV": -3.5, "upper_mark_eV": 0.0}, "Mo 4d": {"electrons_per_atom": 3.3, "centre_eV": -6.12, "lower_mark_eV": -7.1, "upper_mark_eV": -4.9}, "B 2p": {"electrons_per_atom": 1.1, "centre_eV": -7.64, "lower_mark_eV": -10.5, "upper_mark_eV": -4.9}, "O 2p": {"electrons_per_atom": 4.8, "centre_eV": -4.69, "lower_mark_eV": -7.6, "upper_mark_eV": -3.0}}, "shares_within_0.3_eV_of_the_valence_band_top_percent": {"Ce 4f": 98, "O 2p": 1, "Mo 4d": 1}, "shares_within_0.3_eV_of_the_conduction_band_bottom_percent": {"Mo 4d": 52, "O 2p": 27, "Ce 4f": 11, "Ce 5d": 5, "the rest": 4}, "shares_of_the_highest_filled_state_percent": {"Ce 4f": 98, "O 2p": 2}, "shares_of_the_lowest_empty_state_percent": {"Mo 4d": 55, "O 2p": 27, "Ce 5d": 8, "Ce 4f": 8, "the rest": 3}, "other_spins_edge_below_the_valence_band_top_eV": 2.55, "other_spins_edge_above_the_conduction_band_bottom_eV": 0.04, "top_and_bottom_have_opposite_spins": false}, "ground_state": {"method": "r²SCAN+U", "program": "dft", "energy_above_hull_meV_per_atom": 5, "magnetic_order": "ferromagnetic", "kind_of_order_is_decided_in_this_method": false}, "notes_on_the_results": {"notes": ["What a shell has below the lowest energy that is counted, as in the 2s bands of N, O and F, is left out, so its count can be short. That limit may run through a band here, so the marks and centres of B 2p may depend on it.", "The remaining notes are on the crystal's structure and ground state.", "One compound that might be among its lowest competing phases, CeMo₁₆O₄₄ (space group R-3, with 61 atoms in its primitive cell), went uncalculated, so the energy above the hull may be too low.", "The magnetic order is undecided, since the lowest states are too close to rank with confidence.", "The electrons with a U may settle in several states, and this is the lowest that a search found in this cell."]}, "run_times": {"this_property": ["r²SCAN+U single point with density of states (36 atoms, 54 k-points, 504-point k-mesh for the density of states, spin-polarised): 4.5 min on 16 vCPUs (AMD EPYC)."]}}